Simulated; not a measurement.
{"formula": "Na2SiO2(OH)2·4H2O", "space_group": "P-1", "property": "Seebeck coefficient against doping and temperature", "of": {"carriers": "electrons"}, "method": {"name": "Boltzmann equation at a constant relaxation time, on HSE06's bands with spin–orbit coupling, as our own script fitted them to its levels and r²SCAN's", "program": "The DFT code and BoltzTraP2 26.3.1", "known_error": "In our only tests with gaps over 1 eV in r²SCAN, on three oxides and TiCoSb, whose gaps reach 2.2 eV, it fell short of all 14 measured coefficients, typically by a third."}, "notes": ["BoltzTraP2 interpolated the bands from 139 k-points that symmetry leaves distinct, and misses further points near the edges by about 1 meV.", "Each mass is that of one parabolic band with as many electrons and the same conductivity or Seebeck coefficient.", "The values without an axis are for grains of all orientations side by side. In so low a symmetry the axes are the conductivity's principal ones, which are found anew at each doping and temperature.", "While one sign of carrier conducts, the coefficient depends on how the relaxation time changes with energy, and not on its length. The second set of values has scattering in proportion to the density of states, which in doped crystals missed measurements by more, nearly always falling short, and sometimes had the wrong sign.", "The highest power factor is sought among the dopings of 10¹⁷ to 10²¹ per cm³ that give the coefficient the carriers' own sign, and leave the Fermi level within 0.5 eV of the gap.", "Doping only moves the Fermi level in the static crystal's bands, which is crude at 10²¹ per cm³. Phonon drag and polarons are left out, and whether the crystal can be so doped or so heated isn't calculated.", "The remaining notes are on the crystal's structure and ground state.", "The gap in r²SCAN+rVV10 is typically 20 to 30% too narrow, by our tests."], "caution": "Some of these results are doubtful; see the notes after them.", "structure": {"cell": {"a": 6.593, "b": 7.843, "c": 8.425, "alpha": 108.71, "beta": 98.05, "gamma": 105.1}, "sites": [["Na", "2i", 0.129, 0.3133, 0.1612], ["Na", "2i", 0.3168, 0.5429, 0.6502], ["H", "2i", 0.0062, 0.8437, 0.2143], ["H", "2i", 0.0703, 0.7697, 0.5797], ["H", "2i", 0.1395, 0.1671, 0.4131], ["H", "2i", 0.1533, 0.469, 0.8915], ["H", "2i", 0.2488, 0.1908, 0.8454], ["H", "2i", 0.2821, 0.9181, 0.4399], ["H", "2i", 0.2912, 0.6869, 0.9879], ["H", "2i", 0.3846, 0.6795, 0.4051], ["H", "2i", 0.422, 0.139, 0.0422], ["H", "2i", 0.4586, 0.68, 0.2385], ["Si", "2i", 0.4699, 0.0359, 0.2667], ["O", "2i", 0.0868, 0.2745, 0.4215], ["O", "2i", 0.1286, 0.2398, 0.8729], ["O", "2i", 0.1722, 0.5959, 0.8868], ["O", "2i", 0.2598, 0.9761, 0.3511], ["O", "2i", 0.3254, 0.8167, 0.5766], ["O", "2i", 0.3847, 0.1541, 0.1551], ["O", "2i", 0.4198, 0.5964, 0.3032], ["O", "2i", 0.4876, 0.1483, 0.857]], "relaxed_in": "r²SCAN+rVV10", "starting_structure": "a calculated one from the Materials Project"}, "values": {"net_doping_per_cm3": [1e+18, 1e+19, 1e+20, 1e+21], "seebeck_coefficient_microvolt_per_K": {"300 K": [-410, -219, -71, null], "600 K": [-499, -303, -127, null], "900 K": [-552, -355, -170, null]}, "seebeck_coefficient_with_scattering_by_density_of_states_microvolt_per_K": {"300 K": [-362, -177, -47, null], "600 K": [-452, -258, -92, null], "900 K": [-504, -308, -128, null]}, "seebeck_coefficient_by_axis_microvolt_per_K": {"best conducting": {"300 K": [-410, -219, -70, null], "600 K": [-499, -303, -127, null], "900 K": [-552, -355, -170, null]}, "second": {"300 K": [-410, -219, -70, null], "600 K": [-499, -303, -127, null], "900 K": [-552, -355, -170, null]}, "third": {"300 K": [-410, -218, -71, null], "600 K": [-499, -304, -128, null], "900 K": [-552, -355, -170, null]}}, "conductivity_over_relaxation_time_1e18_per_ohm_m_s": {"300 K": [0.053, 0.53, 5.2, null], "600 K": [0.053, 0.53, 5.2, null], "900 K": [0.052, 0.52, 5.1, null]}, "conductivity_over_relaxation_time_by_axis_1e18_per_ohm_m_s": {"best conducting": {"300 K": [0.054, 0.54, 5.3, null], "600 K": [0.053, 0.53, 5.2, null], "900 K": [0.052, 0.52, 5.1, null]}, "second": {"300 K": [0.053, 0.53, 5.2, null], "600 K": [0.052, 0.52, 5.1, null], "900 K": [0.051, 0.51, 5.0, null]}, "third": {"300 K": [0.053, 0.53, 5.2, null], "600 K": [0.052, 0.52, 5.1, null], "900 K": [0.051, 0.51, 5.0, null]}}, "fermi_level_above_the_conduction_band_bottom_eV": {"300 K": [-0.06, 0.01, 0.15, null], "600 K": [-0.17, -0.04, 0.13, null], "900 K": [-0.3, -0.12, 0.1, null]}, "conductivity_mass_in_electron_masses": {"300 K": [0.53, 0.53, 0.54, null], "600 K": [0.54, 0.54, 0.55, null], "900 K": [0.55, 0.55, 0.56, null]}, "seebeck_mass_in_electron_masses": {"300 K": [0.52, 0.52, 0.52, null], "600 K": [0.52, 0.52, 0.52, null], "900 K": [0.53, 0.53, 0.53, null]}, "highest_power_factor_over_relaxation_time_1e10_W_per_m_K2_s": {"300 K": 3.0, "600 K": 8.3, "900 K": 15}, "doping_at_that_power_factor_per_cm3": {"300 K": 3e+19, "600 K": 9e+19, "900 K": 2e+20}, "seebeck_coefficient_at_that_power_factor_microvolt_per_K": {"300 K": -130, "600 K": -135, "900 K": -131}, "gap_of_these_bands_eV": 6.41}, "ground_state": {"method": "r²SCAN+rVV10", "program": "dft", "energy_above_hull_meV_per_atom": 3, "magnetic_order": "none"}, "notes_on_the_results": {"notes": ["The bands are r²SCAN's, corrected by a fit to HSE06's own levels at 37 k-points. Near the edges the fit misses a point that is left out of it by about 1 meV, on average.", "The bands have a gap of 6.41 eV, against a gap of 5.25 eV in r²SCAN with spin–orbit coupling.", "Within 0.3 eV of their bottom, the conduction bands have minima at Γ (one valley).", "A null Seebeck coefficient at one doping is where the Fermi level would lie over 0.5 eV beyond the gap, which wasn't calculated."]}, "run_times": {"this_property": ["r²SCAN single point, 2 runs (42 atoms): 7 s (36 k-points) and 17 s (120 k-points) on 16 vCPUs (AMD EPYC).", "r²SCAN single point with band energies, 2 runs (42 atoms, 36 k-points): 11 s (bands at 30 k-points) and 21 s (bands at 145 k-points) on 16 vCPUs (AMD EPYC).", "r²SCAN+SOC single point with band energies, 5 runs (42 atoms, 36 k-points): from 23 s (bands at 7 k-points) to 56 s (bands at 55 k-points) on 16 vCPUs (AMD EPYC), summing to 3.5 min.", "Gaussian-process model of a hybrid's correction to the bands, 3 runs: 1 to 2 s each on 4 vCPUs (Intel Xeon), summing to 4 s.", "HSE06+SOC single point with band energies, 3 runs (42 atoms, 12 k-points, light settings): from 61 s (bands at 9 k-points) to 77 s (bands at 12 k-points) on 32 vCPUs (AMD EPYC), summing to 3.4 min.", "BoltzTraP2, band interpolation and Boltzmann transport (42 atoms, 13 bands, 139 irreducible k-points): 8 s on 4 vCPUs (Intel Xeon).", "BoltzTraP2, band interpolation and search for valleys (42 atoms, 13 bands, 139 irreducible k-points): 4 s on 4 vCPUs (Intel Xeon).", "Together these used 3.0 vCPU-hours."]}}